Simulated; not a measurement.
{"formula": "La2ScNi9", "space_group": "R-3m", "property": "altermagnetism and spin splitting", "method": {"name": "r²SCAN", "program": "dft", "known_error": "Its classing of a given order agreed with a second analysis for all 137 antiferromagnets in our tests, so it is as sure as the calculated order and structure."}, "caution": "The crystal's structure or ground state is in some doubt; see the notes after the results.", "values": {"is_altermagnet": false, "largest_spin_moment_within_a_sphere_μB": 0.38}, "structure": {"cell": {"a": 4.89, "c": 24.987}, "sites": [["La", "6c", 0, 0, 0.1359], ["Sc", "3a", 0, 0, 0], ["Ni", "3b", 0, 0, 0.5], ["Ni", "6c", 0, 0, 0.3329], ["Ni", "18h", 0.1663, 0.8337, 0.4104]], "relaxed_in": "r²SCAN", "starting_structure": "a calculated one from the Alexandria database"}, "ground_state": {"method": "r²SCAN", "program": "dft", "energy_above_hull_meV_per_atom": 53, "magnetic_order": "antiferromagnetic", "kind_of_order_is_decided_in_this_method": false}, "notes_on_the_results": {"notes": ["In the calculated order, spins are parallel out to 4.56 Å, and opposed in all of the Ni3–Ni3 pairs at 4.70 Å and in none of the Ni2–Ni2 pairs at 4.89 Å. An element's sites are numbered as they come in the structure. The real crystal's pattern can be another.", "It isn't an altermagnet, since a translation takes one spin's atoms to the other's, which makes the two spins' bands the same at every k-point. None of the orders that were searched is one.", "The remaining notes are on the crystal's structure and ground state.", "The magnetic order is undecided, since the lowest states are too close to rank with confidence. DFT often gives a metal weak moments that the real one lacks, so this one's may not be real."]}}